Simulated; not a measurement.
{"series": "direct exchange between the top two layers, as the crystal changes (dopant: C; face: (001)-2×1; cover: Cl)", "what_changes": "the crystal", "about": "These values are gathered from the members' own records, and the series may have further members that aren't given here. A pair of members is compared in the methods that have both. The methods disagree on it if two put it in opposite orders, each by more than any stated margin, and it's otherwise too close to tell if one is within that margin. Signs are counted likewise. A percentage is null where the mean size is within the margin. Agreement between methods doesn't show that they're right.", "quantities": [{"quantity": "the barrier from the lowest earlier minimum on the surface to the saddle, in eV", "methods_and_checks": ["Plane-wave PAW DFT on slabs in the DFT code, with no zero-point terms. A learned potential proposed the structures, r²SCAN+rVV10 converged them, and any other method is a single point on those. This sort of step hasn't been checked against measurements. Where 17 of our saddles' energies from the gas were set against experiments, mostly for small molecules on silicon and metals, r²SCAN+rVV10 was off by 0.38 eV on average (70% of their mean size), and too low in 16. On the same structures the error was 0.30 eV (55%) in rev-vdW-DF2, 0.28 eV (51%) in RPBE. RPBE has no dispersion term, so can put a state that dispersion binds, as it does a large adsorbed molecule, far too high. The methods' agreement is therefore also counted without it."], "members": [{"member": "Ge", "r²SCAN+rVV10": 2.57, "HSE06-D3(BJ)": 2.68, "rev-vdW-DF2": 2.35, "RPBE": 2.56}, {"member": "Si", "r²SCAN+rVV10": 3.16, "HSE06-D3(BJ)": 3.22, "rev-vdW-DF2": 2.98, "RPBE": 3.13}], "agreement": {"margin": 0.03, "all methods but RPBE": {"on_each_member's_sign": {"agree": 2, "disagree": 0}, "on_each_pair's_order": {"agree": 1, "disagree": 0}}, "all methods": {"on_each_member's_sign": {"agree": 2, "disagree": 0}, "on_each_pair's_order": {"agree": 1, "disagree": 0}}, "HSE06-D3(BJ) against r²SCAN+rVV10": {"on_each_member's_sign": {"agree": 2, "disagree": 0}, "on_each_pair's_order": {"agree": 1, "disagree": 0}, "mean_difference": 0.085, "mean_absolute_difference_as_percent_of_the_mean_size": 3.0, "mean_absolute_difference_in_changes_between_members_as_percent_of_their_mean_size": 8.5}, "rev-vdW-DF2 against r²SCAN+rVV10": {"on_each_member's_sign": {"agree": 2, "disagree": 0}, "on_each_pair's_order": {"agree": 1, "disagree": 0}, "mean_difference": -0.2, "mean_absolute_difference_as_percent_of_the_mean_size": 7.0, "mean_absolute_difference_in_changes_between_members_as_percent_of_their_mean_size": 6.8}, "RPBE against r²SCAN+rVV10": {"on_each_member's_sign": {"agree": 2, "disagree": 0}, "on_each_pair's_order": {"agree": 1, "disagree": 0}, "mean_difference": -0.02, "mean_absolute_difference_as_percent_of_the_mean_size": 0.7, "mean_absolute_difference_in_changes_between_members_as_percent_of_their_mean_size": 3.4}}}, {"quantity": "the largest rise on the whole way from the reactants to the products, any desorption included, in eV", "methods_and_checks": ["Plane-wave PAW DFT on slabs in the DFT code, with no zero-point terms. A learned potential proposed the structures, r²SCAN+rVV10 converged them, and any other method is a single point on those. This sort of step hasn't been checked against measurements. Where 17 of our saddles' energies from the gas were set against experiments, mostly for small molecules on silicon and metals, r²SCAN+rVV10 was off by 0.38 eV on average (70% of their mean size), and too low in 16. On the same structures the error was 0.30 eV (55%) in rev-vdW-DF2, 0.28 eV (51%) in RPBE. RPBE has no dispersion term, so can put a state that dispersion binds, as it does a large adsorbed molecule, far too high. The methods' agreement is therefore also counted without it."], "members": [{"member": "Ge", "r²SCAN+rVV10": 2.57, "HSE06-D3(BJ)": 2.68, "rev-vdW-DF2": 2.35, "RPBE": 2.56}, {"member": "Si", "r²SCAN+rVV10": 3.16, "HSE06-D3(BJ)": 3.22, "rev-vdW-DF2": 2.98, "RPBE": 3.13}], "agreement": {"margin": 0.03, "all methods but RPBE": {"on_each_member's_sign": {"agree": 2, "disagree": 0}, "on_each_pair's_order": {"agree": 1, "disagree": 0}}, "all methods": {"on_each_member's_sign": {"agree": 2, "disagree": 0}, "on_each_pair's_order": {"agree": 1, "disagree": 0}}, "HSE06-D3(BJ) against r²SCAN+rVV10": {"on_each_member's_sign": {"agree": 2, "disagree": 0}, "on_each_pair's_order": {"agree": 1, "disagree": 0}, "mean_difference": 0.085, "mean_absolute_difference_as_percent_of_the_mean_size": 3.0, "mean_absolute_difference_in_changes_between_members_as_percent_of_their_mean_size": 8.5}, "rev-vdW-DF2 against r²SCAN+rVV10": {"on_each_member's_sign": {"agree": 2, "disagree": 0}, "on_each_pair's_order": {"agree": 1, "disagree": 0}, "mean_difference": -0.2, "mean_absolute_difference_as_percent_of_the_mean_size": 7.0, "mean_absolute_difference_in_changes_between_members_as_percent_of_their_mean_size": 6.8}, "RPBE against r²SCAN+rVV10": {"on_each_member's_sign": {"agree": 2, "disagree": 0}, "on_each_pair's_order": {"agree": 1, "disagree": 0}, "mean_difference": -0.02, "mean_absolute_difference_as_percent_of_the_mean_size": 0.7, "mean_absolute_difference_in_changes_between_members_as_percent_of_their_mean_size": 3.4}}}, {"quantity": "the reaction energy, in eV", "methods_and_checks": ["Plane-wave PAW DFT on slabs in the DFT code, with no zero-point terms. A learned potential proposed the structures, r²SCAN+rVV10 converged them, and any other method is a single point on those. This sort of step hasn't been checked against measurements. Where 17 of our saddles' energies from the gas were set against experiments, mostly for small molecules on silicon and metals, r²SCAN+rVV10 was off by 0.38 eV on average (70% of their mean size), and too low in 16. On the same structures the error was 0.30 eV (55%) in rev-vdW-DF2, 0.28 eV (51%) in RPBE. RPBE has no dispersion term, so can put a state that dispersion binds, as it does a large adsorbed molecule, far too high. The methods' agreement is therefore also counted without it."], "members": [{"member": "Ge", "r²SCAN+rVV10": 0.61, "HSE06-D3(BJ)": 0.59, "rev-vdW-DF2": 0.56, "RPBE": 0.56}, {"member": "Si", "r²SCAN+rVV10": 1.34, "HSE06-D3(BJ)": 1.31, "rev-vdW-DF2": 1.24, "RPBE": 1.21}], "agreement": {"margin": 0.03, "all methods but RPBE": {"on_each_member's_sign": {"agree": 2, "disagree": 0}, "on_each_pair's_order": {"agree": 1, "disagree": 0}}, "all methods": {"on_each_member's_sign": {"agree": 2, "disagree": 0}, "on_each_pair's_order": {"agree": 1, "disagree": 0}}, "HSE06-D3(BJ) against r²SCAN+rVV10": {"on_each_member's_sign": {"agree": 2, "disagree": 0}, "on_each_pair's_order": {"agree": 1, "disagree": 0}, "mean_difference": -0.025, "mean_absolute_difference_as_percent_of_the_mean_size": 2.6, "mean_absolute_difference_in_changes_between_members_as_percent_of_their_mean_size": 1.4}, "rev-vdW-DF2 against r²SCAN+rVV10": {"on_each_member's_sign": {"agree": 2, "disagree": 0}, "on_each_pair's_order": {"agree": 1, "disagree": 0}, "mean_difference": -0.075, "mean_absolute_difference_as_percent_of_the_mean_size": 7.7, "mean_absolute_difference_in_changes_between_members_as_percent_of_their_mean_size": 6.8}, "RPBE against r²SCAN+rVV10": {"on_each_member's_sign": {"agree": 2, "disagree": 0}, "on_each_pair's_order": {"agree": 1, "disagree": 0}, "mean_difference": -0.09, "mean_absolute_difference_as_percent_of_the_mean_size": 9.2, "mean_absolute_difference_in_changes_between_members_as_percent_of_their_mean_size": 11.0}}}]}